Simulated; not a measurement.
{"formula": "In2O3", "space_group": "Pbcn", "property": "point defect", "of": {"defect": "C on O's site", "site": ["O", "8d", 0.1508, 0.3903, 0.3955]}, "method": {"name": "HSE06 supercell at one k-point, with the atoms held where r²SCAN left them after a search in PBEsol, and corrected for its size", "program": "VASP 6.6.1, with our DFT code for the band gap and the permittivities, and pydefect 0.10.1 for the correction", "known_error": "Only two deep acceptors' levels were checked, which were 0.06 and 0.13 eV deeper than measured."}, "notes": ["The remaining notes are on the crystal's structure and ground state.", "The gap of an oxide of Zn, Cd, In or tetravalent Sn in r²SCAN is often half the real one."], "caution": "Some of these results are doubtful; see the notes after them.", "values": {"host_band_gap_eV": 2.48, "stable_charges": [4, 3, 2, 1, 0], "further_charges_may_be_stable": true, "transition_levels": [{"charges": "+4/+3", "above_valence_band_eV": 2.25, "below_conduction_band_eV": 0.22, "kind": "shallow donor"}, {"charges": "+3/+2", "above_valence_band_eV": 2.35, "below_conduction_band_eV": 0.12, "kind": "shallow donor"}, {"charges": "+2/+1", "above_valence_band_eV": 2.42, "below_conduction_band_eV": 0.06, "kind": "shallow donor"}, {"charges": "+1/0", "above_valence_band_eV": 2.46, "below_conduction_band_eV": 0.01, "kind": "shallow donor"}]}, "structure": {"cell": {"a": 7.974, "b": 5.516, "c": 5.611}, "sites": [["In", "8d", 0.1146, 0.2475, 0.0288], ["O", "4c", 0, 0.9573, 0.25], ["O", "8d", 0.1508, 0.3903, 0.3955]], "relaxed_in": "r²SCAN", "starting_structure": "a calculated one from the Materials Project"}, "ground_state": {"method": "r²SCAN", "program": "our DFT code", "energy_above_hull_meV_per_atom": 39, "magnetic_order": "none"}, "notes_on_the_results": {"notes": ["Charges from +4 to −2 were calculated, in a supercell of 80 atoms whose images lie 11.0 Å apart. There, at one mean-value k-point, away from Γ, VASP relaxed 23 defect structures with PBEsol, and then, with r²SCAN, the best at each charge that the defect held. A relaxation stops, often at its first step in the second functional, once it is predicted to gain under 4 meV more in the first or 8 meV in the second, and that gain is counted. One that runs out of steps may have up to 50 meV left. The size correction (after Kumagai and Oba) uses a static permittivity of 12.1 to 15.0 by axis. Of two sites it is on the one that is lowest at a charge of −2, by 0.40 eV in PBEsol. Its other charges were started only there, and on another site its levels may differ.", "VASP then ran HSE06 on two of the defect's structures and on the perfect cell, with the atoms held. Those are the states that were stable in r²SCAN or might become so, and the hybrid hasn't tested any other charge. The valence-band top is the perfect cell's highest level, moved by r²SCAN's step from its k-point to the true top, and the gap of 2.5 eV is HSE06's by our DFT code.", "As the Fermi level rises through the gap, the defect's charge goes from +4 to +3, then +2, then +1, then 0. (+4/+3) is shallow: no deeper state of its electron was found, and a hydrogen-like model with a calculated band mass of 0.18 free-electron masses binds it by roughly 0.22 eV. (+3/+2) is shallow: no deeper state of its electron was found, and a hydrogen-like model with a calculated band mass of 0.18 free-electron masses binds it by roughly 0.12 eV. (+2/+1) is shallow: no deeper state of its electron was found, and a hydrogen-like model with a calculated band mass of 0.18 free-electron masses binds it by roughly 0.055 eV. (+1/0) is shallow: no deeper state of its electron was found, and a hydrogen-like model with a calculated band mass of 0.18 free-electron masses binds it by roughly 0.014 eV. No negative state was found to be stable in the gap.", "Counting from the valence-band top, the study from r²SCAN's energies, in the same gap, has (+4/+3) shallow, about 0.22 eV from the conduction-band bottom by a hydrogen-like model; (+3/+2) shallow, about 0.12 eV from the conduction-band bottom by a hydrogen-like model; (+2/+1) shallow, about 0.055 eV from the conduction-band bottom by a hydrogen-like model; (+1/0) shallow, about 0.014 eV from the conduction-band bottom by a hydrogen-like model.", "At a charge of +4, it has 2 O at 1.29 to 1.32 Å and 1 In at 2.29 Å, where O had 4 In at 2.15 to 2.30 Å (of which 3 In are now 2.69 to 3.12 Å away), and lies 1.2 Å off the site, and one O atom has moved 1.0 Å towards the defect's site.", "In HSE06 some of the charge is in a band at a charge of +3, so that state is left out.", "At a charge of +4, HSE06 leaves a force of 0.9 eV/Å, net of any in the perfect cell, on an atom, so that state might gain up to some tenths of an eV by relaxing.", "These further numbers aren't settled. A state at a charge of +3 isn't counted, since some of the charge is in a band. If it is counted, then by HSE06's own states, at +4 and +3, (+4/+3) lies 0.27 eV inside the conduction band. The energy of so spread an electron depends on the cell. At its one k-point, the perfect crystal's lowest empty level lies 1.04 eV above the conduction-band bottom, and the electron gains up to 0.13 eV by exchange with itself.", "No charge more positive than +4 was calculated, though it may reach one, so a level may be missing. Only the nearest neighbours are listed, so longer bonds may be left out.", "A shallow level's depth isn't the hybrid's own, since the model takes its mass and permittivity from the study in r²SCAN. HSE06 often makes so wide a gap too narrow, by a few tenths of an eV or, in the widest, by over 2 eV, so levels may lie further from one edge or both than is given, and one just inside the true gap may be missed.", "The remaining notes are on the crystal's structure and ground state.", "The crystal lies 39 meV per atom above another structure of this formula, a measured one (COD 2310009) in space group Ia-3."]}, "run_times": {"this_property": ["Our DFT code, r²SCAN single point (20 atoms, 36 k-points): 10 s on 4 vCPUs (AMD EPYC).", "Our DFT code, HSE06 single point with band energies (20 atoms, 32 k-points, bands at 2 k-points): 2.6 min on 16 vCPUs (Intel Xeon).", "Our DFT code, r²SCAN single point with band energies (20 atoms, 90 k-points, bands at 4 k-points): 10 s on 4 vCPUs (AMD EPYC).", "Our DFT code, r²SCAN DFPT Γ-point phonons, permittivity and Born charges with their ground state (20 atoms, 72 k-points, further k-points of its own for the field's response): 2.3 min on 16 vCPUs (AMD EPYC).", "pydefect, finite-size charge corrections, 28 runs: 2 to 4 s each on 4 vCPUs, summing to 77 s.", "Its runs, timed or not, include those on the perfect crystal, and the semilocal search for the defect's structures."]}}